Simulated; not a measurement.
{"formula": "PdSnS4", "space_group": "P2/m", "property": "spin–orbit splittings at the band edges", "method": {"name": "r²SCAN with spin–orbit coupling", "program": "dft", "known_error": "In our tests on 11 semiconductors with no atom heavier than tellurium, r²SCAN's split-off energies were typically 5% under the measured ones (in Carrier and Wei, arXiv:cond-mat/0403409), while its gaps are usually too narrow, and its spin splittings have had only one test against measurement (Sakano et al., arXiv:1205.3005)."}, "notes": ["The bands, and so the gap, were made self-consistent with spin–orbit coupling, with no atom moved.", "The crystal has an inversion, which with time reversal keeps every level twofold, so no band's spins are split.", "Coordinates of k are in the reciprocal axes of the conventional cell."], "caution": "The crystal's structure or ground state is in some doubt; see the notes after the results.", "structure": {"cell": {"a": 6.178, "b": 3.593, "c": 6.079, "beta": 108.07}, "sites": [["Pd", "1a", 0, 0, 0], ["Sn", "1e", 0.5, 0.5, 0], ["S", "2m", 0.2414, 0, 0.7563], ["S", "2n", 0.2165, 0.5, 0.2279]], "relaxed_in": "r²SCAN+rVV10", "starting_structure": "a calculated one from the Alexandria database"}, "values": {"r²SCAN_gap_without_the_coupling_eV": 0.52, "r²SCAN_gap_with_the_coupling_eV": 0.52, "valence_top_at": "near k = (0.21, 0.03, −0.04)", "conduction_bottom_at": "near k = (0.26, 0.26, 0.24)", "valence_spin_splitting_meV": 0, "valence_spin_splitting_coefficient_α_eV_Å": 0, "conduction_spin_splitting_meV": 0, "conduction_spin_splitting_coefficient_α_eV_Å": 0}, "ground_state": {"method": "r²SCAN+rVV10", "program": "dft", "energy_above_hull_meV_per_atom": 54, "magnetic_order": "none"}, "notes_on_the_results": {"notes": ["Without the coupling, neither edge is a threefold level that lies clear of the other bands, so no split-off energy is given.", "The remaining notes are on the crystal's structure and ground state.", "In r²SCAN+rVV10, a gap as narrow as this crystal's is often half the real one, or less."]}, "run_times": {"this_property": ["r²SCAN single point, 2 runs (6 atoms): 5 s (80 k-points) and 9 s (288 k-points) on 4 vCPUs (AMD EPYC).", "r²SCAN single point with band energies (6 atoms, 180 k-points, bands at 266 k-points): 6 s on 16 vCPUs (AMD EPYC).", "r²SCAN single point with band energies, 2 runs (6 atoms, 180 k-points): 7 s (bands at 17 k-points) and 9 s (bands at 46 k-points) on 4 vCPUs (AMD EPYC).", "r²SCAN+SOC single point with band energies (6 atoms, 120 k-points, with a search for the band edges over many further k-points): 7 s on 16 vCPUs (AMD EPYC).", "Together these used 5.5 vCPU-minutes."]}}